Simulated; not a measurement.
{"formula": "LaPd2Zn2", "space_group": "I4/mmm", "property": "orbital make-up of the electronic states", "method": {"name": "r²SCAN, with Löwdin's projections of the states", "program": "our DFT code", "known_error": "In our tests on 61 crystals, our DFT code and VASP agreed within 0.05 eV on a centre and 1 point on a share nine times in ten, but another choice of orbitals often changes a share by 10 to 60% of itself, and typically moves a centre by 0.1 eV, or by 0.3 for an early metal's d and 0.7 for a metal's p."}, "notes": ["Our DFT code projects the states on free atoms' orbitals, made orthogonal by Löwdin's method, and our own script averages over energy, so counts and shares are approximate.", "A shell's centre is the mean energy of the middle 80% of its filled states, over all its element's atoms, and its marks are the means around their 10% and 90% points. Its count includes its share of the bonds, so a formally empty shell has one too.", "In our tests against measurement (in arXiv:1505.05245 and arXiv:2007.11150), r²SCAN put the d states of Zn and Cd 1.6 to 3.2 eV too high.", "Energies are from the Fermi level, and states are counted down to −12 eV, or −17 for La 5d and Zn 3d. A shell may have gaps between its marks, so its centre is a mean and needn't be a level. Weight in a distant band can pull a mark far out, and the centre too.", "Densities of states are of both spins, and are converged to about 5%, except beside narrow peaks and in dips. Those at the Fermi level are averaged over about 0.1 eV, so beside a steep edge they take in its tail.", "The d shell of La is wide enough to take in part of the neighbours' states, so its weight in the filled states and at the Fermi level can be too high.", "The f shell of La is empty in the free atom, so its count is mixed in from other states, and its weight in the filled states and at the Fermi level depends much on the projection."], "caution": "Some of these results are doubtful; see the notes after them.", "values": {"filled_shells": {"La 5d": {"electrons_per_atom": 2.2, "centre_eV": -2.44, "lower_mark_eV": -5.4, "upper_mark_eV": -0.3}, "La 4f": {"electrons_per_atom": 0.2, "centre_eV": -2.1, "lower_mark_eV": -4.3, "upper_mark_eV": -0.2}, "Pd 4d": {"electrons_per_atom": 9.4, "centre_eV": -3.32, "lower_mark_eV": -4.6, "upper_mark_eV": -2.2}, "Zn 3d": {"electrons_per_atom": 10.0, "centre_eV": -7.39, "lower_mark_eV": -7.7, "upper_mark_eV": -7.0}}, "states_at_the_fermi_level_per_eV_per_atom": 0.46, "mean_states_per_eV_per_atom_in_ranges_from_the_fermi_level": {"−1.5 to 0 eV": 0.37, "−0.3 to 0 eV": 0.46, "0 to 0.3 eV": 0.47, "0 to 1.5 eV": 0.65}, "shares_at_the_fermi_level_percent": {"La 5d": 33, "Pd 4d": 14, "La 4f": 4, "Zn 3d": 1, "the rest": 47}, "states_at_the_fermi_level_per_eV_per_atom_of_its_element": {"La 5d": 0.77, "La 4f": 0.097, "Pd 4d": 0.17, "Zn 3d": 0.007}}, "structure": {"cell": {"a": 4.132, "c": 11.391}, "sites": [["La", "2a", 0, 0, 0], ["Pd", "4e", 0, 0, 0.3819], ["Zn", "4d", 0, 0.5, 0.25]], "relaxed_in": "r²SCAN", "starting_structure": "a calculated one from the Open Quantum Materials Database"}, "ground_state": {"method": "r²SCAN", "program": "our DFT code", "energy_above_hull_meV_per_atom": 33, "magnetic_order": "none"}, "notes_on_the_results": {"notes": ["Within 1.5 eV of the Fermi level the density of states, per eV and atom and averaged over about 0.1 eV, is highest (0.85) at the upper end of that range. Within 1.5 eV of the Fermi level it is lowest (0.28) at −0.95 eV.", "The rest of the states lies in shells that aren't named, such as most elements' outer s, or in no orbital, as between the atoms. At the Fermi level it is so large that the named shells are a poor description. Most metals' empty p shells aren't projected on, so their neighbours' counts and shares take in part of that weight."]}, "run_times": {"this_property": ["Our DFT code, r²SCAN single point with density of states (5 atoms, 9×9×9 k-mesh, 17×17×17 k-mesh for the density of states): 38 s on 4 vCPUs (AMD EPYC)."]}}